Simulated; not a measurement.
{"material": "amorphous SiO₂/largely crystalline HfO₂ with an oxide layer of Te, at 10.9×10¹⁴ cations/cm²", "family": "thinner and thicker dipole layers between amorphous silica and largely crystalline hafnia", "design": {"dopant": "Te", "codopant": null, "share": 50, "cations": 12}, "added_cations_1e14_per_cm2": {"Te": 10.88}, "method": "Learned potentials made this structure. NEP89 quenched the two films, and PET-MAD relaxed them, and then, with every mass set to 25 u, melted the middle of the stack at 5000 K, held it at 3200 K for 4.5 ps, cooled it to 1400 K in 9 ps and then to 100 K, and relaxed it. r²SCAN at 500 eV (PAW, Γ point, dipole correction) then relaxed it for up to 12 steps, towards 0.12 eV/Å. Atoms tagged 0 stayed where the potentials put them, and those tagged 2 moved as one body. The undoped stacks' and crystalline oxides' values were calculated beforehand in the DFT code, with the same PAW files. A threshold shift is the vacuum step of a blank, which is the same stack with a layer of HfO₂, less this stack's. The blank's layer has as many cations as this one. What HSE06 adds to the blank is taken from a blank with eight. No cell was tested for whether bonds still join the silica to the hafnia.", "check_against_measurements": "At this dose the method failed its check. With La, Al and Y, mean shifts from the blank were 0.37 V off, where predicting no shift gives 0.29, though the three came out in the measured order. From the stack with no layer, which wasn't the check's zero, they were 0.20 V off. The measured values were interpolated or scaled from other doses, and the other elements and quantities are unchecked at this one. No measured shift was compared for Te.", "limits": "There is no silicon channel, gate metal or fixed charge, and the layer was put at the interface by hand. The potentials have no explicit long-range electrostatics. PET-MAD's energies favour large dipoles more than r²SCAN's do, so it probably exaggerates differences between layers. The slab's free faces can set its gap. The melt's height is fixed by an assumed volume for each oxide, which the added thickness mostly repeats.", "note": "This is one small glass. Its step scatters from glass to glass by 0.6 to 1.2 V, depending on the layer, so only the mean of many is a prediction. A state's shares are as the DFT code divides it among the atoms, and another division would give other shares.", "zero_of_the_shifts": "The blank only adds HfO₂ to HfO₂, which should shift nothing, yet its vacuum step lies 0.41 ± 0.05 V from that of the stack with no layer, for an unknown cause. So the zero of these shifts is unsure by about that much, and those from the blank were mostly more negative than the measured ones.", "threshold_shift_of_all_cells_V": {"mean": -0.941, "standard_error": 0.08, "cells": 128, "mean_from_the_stack_with_no_layer": -0.531}, "r2SCAN": {"vacuum_step_hafnia_less_silica_eV": 0.367, "slab_gap_eV": 1.641, "highest_filled_state_shares": {"O": 0.95, "Si": 0.0, "Hf": 0.05, "Te": 0.0}, "lowest_empty_state_shares": {"O": 0.45, "Si": 0.01, "Hf": 0.01, "Te": 0.54}, "threshold_shift_V": -2.344, "largest_force_left_eV_per_angstrom": 0.317, "dopants": {"Te": {"effective_coordination_number": 3.17, "oxygen_bond_angstrom": 1.928, "share_of_its_oxygens_on_Si": 0.34, "share_of_its_oxygens_on_Hf": 0.31}}, "Si_O_Si_bridges": 41, "oxygens_on_one_Si": 14, "O_O_bonds": 0}, "structure_from_the_learned_potentials": {"cell_angstrom": [10.5, 10.5, 32.0], "elements": "O O Si O Si O O O O O Si Si O O O O O O O Si O O Si O O O O O Si O O O O Si O Si O Si O O Si O O O Si O O O Si O Si Si Si Si Si O O O O O O O O O Si Si Si Si O Si O Si Hf O O O Hf Hf O O O O O O Hf Hf O O O O O O O O O O O O O O O Hf Hf O O Hf Hf O O Hf Hf O O O Hf O O Hf Hf Hf O Hf O O O O O Hf O O Hf Hf O Hf O O O O Hf Hf O O Hf Hf Te Te Te O O O Te Te O O O Te O O O O O O Te O O O O O Te Te Te O Te O O Te O O O O", "tags": "000100110111100000111011001101010000010101100100101111111100111110000000112212212121222121111221222222112111122221221122112121122211211112121112111111111111111111111111111111111111", "positions_angstrom": [[3.497, 2.172, 6.399], [4.709, 10.22, 8.726], [0.591, 2.062, 8.761], [7.41, 2.546, 9.351], [2.102, 1.363, 6.409], [1.678, 7.81, 5.301], [0.728, 2.132, 10.356], [4.277, 4.512, 12.919], [9.574, 1.588, 8.417], [8.662, 0.56, 10.662], [6.965, 3.99, 9.83], [9.302, 5.192, 11.685], [5.684, 3.975, 10.833], [1.025, 2.388, 5.744], [9.637, 4.157, 6.492], [4.038, 8.484, 5.953], [7.383, 0.137, 8.368], [5.687, 0.768, 6.559], [5.12, 8.272, 10.583], [4.991, 5.185, 11.635], [9.721, 6.491, 10.801], [10.448, 8.305, 9.034], [4.623, 1.018, 9.691], [8.198, 4.491, 10.743], [1.365, 6.654, 7.682], [8.922, 6.267, 8.113], [7.762, 7.894, 9.804], [2.406, 7.916, 9.959], [2.509, 8.99, 6.059], [2.82, 2.48, 20.911], [2.26, 10.498, 5.534], [2.486, 10.359, 12.824], [4.19, 7.248, 8.33], [8.236, 1.189, 9.236], [9.948, 6.637, 5.766], [6.011, 10.142, 7.7], [7.526, 5.428, 6.072], [3.938, 7.361, 9.897], [5.747, 3.474, 6.474], [6.987, 9.985, 18.091], [4.978, 2.168, 7.014], [8.651, 5.467, 13.175], [0.122, 4.25, 11.891], [4.911, 2.234, 8.657], [9.001, 5.64, 6.621], [9.417, 7.279, 21.413], [5.216, 6.1, 6.434], [1.629, 1.094, 7.958], [0.583, 2.704, 11.848], [0.963, 3.523, 8.121], [3.282, 5.619, 19.169], [9.22, 7.24, 9.407], [5.882, 0.645, 12.322], [3.092, 1.214, 12.254], [8.211, 5.013, 14.694], [3.925, 5.943, 10.683], [6.11, 6.284, 12.108], [2.031, 2.443, 12.568], [6.573, 4.87, 8.527], [2.074, 9.091, 7.612], [9.622, 4.779, 15.511], [5.862, 0.836, 10.721], [9.913, 1.87, 12.63], [4.59, 1.46, 12.922], [8.759, 0.782, 12.254], [6.244, 4.941, 6.92], [4.938, 7.596, 6.962], [1.471, 7.997, 8.607], [6.199, 8.6, 7.234], [1.042, 6.544, 6.083], [1.518, 5.007, 5.799], [0.704, 3.779, 6.519], [8.496, 7.912, 19.84], [4.563, 10.461, 23.018], [6.348, 6.484, 24.884], [9.848, 3.96, 24.694], [6.436, 3.943, 22.613], [8.097, 5.368, 25.176], [8.093, 9.247, 26.629], [7.921, 10.225, 23.026], [6.347, 3.959, 24.692], [9.894, 1.684, 21.493], [2.847, 6.483, 24.885], [0.327, 0.588, 16.544], [4.597, 5.369, 25.176], [1.096, 0.121, 25.161], [8.1, 6.808, 26.696], [7.677, 1.999, 19.663], [9.846, 1.24, 24.876], [2.943, 10.364, 20.967], [8.152, 4.958, 23.116], [7.429, 3.571, 14.655], [4.58, 5.252, 22.934], [4.594, 9.248, 26.633], [4.597, 6.808, 26.699], [8.308, 0.267, 15.782], [6.344, 9.211, 24.68], [4.595, 3.994, 26.645], [9.847, 6.486, 24.874], [4.595, 1.552, 26.69], [9.847, 9.214, 24.678], [6.348, 7.958, 26.266], [4.25, 2.519, 17.703], [4.782, 0.524, 16.643], [2.847, 9.209, 24.679], [0.549, 6.232, 21.331], [9.679, 3.484, 22.601], [7.775, 2.501, 22.438], [5.416, 8.163, 16.775], [1.096, 5.368, 25.174], [9.847, 7.956, 26.261], [1.098, 3.995, 26.646], [1.096, 1.552, 26.692], [4.724, 2.725, 22.486], [2.847, 7.957, 26.267], [2.846, 1.235, 24.874], [7.387, 6.898, 18.277], [4.459, 1.181, 21.237], [9.847, 2.702, 26.274], [6.346, 2.701, 26.272], [9.415, 8.686, 17.783], [5.208, 6.472, 21.248], [8.095, 3.994, 26.648], [1.811, 7.776, 21.544], [2.845, 3.959, 24.69], [4.559, 7.951, 22.508], [6.919, 2.283, 17.202], [4.595, 0.119, 25.16], [1.092, 6.807, 26.696], [6.346, 1.236, 24.878], [8.15, 0.778, 21.333], [2.835, 3.926, 22.459], [8.096, 1.552, 26.694], [2.779, 9.068, 22.557], [0.704, 0.87, 19.356], [10.165, 4.452, 21.034], [1.259, 5.318, 23.019], [1.095, 9.247, 26.632], [1.298, 1.212, 21.425], [8.096, 0.122, 25.161], [8.801, 9.798, 20.171], [4.573, 6.25, 15.179], [6.204, 9.216, 22.573], [2.846, 2.701, 26.27], [2.686, 8.303, 13.412], [0.221, 9.771, 14.183], [6.758, 8.055, 11.569], [6.739, 7.825, 21.072], [7.373, 6.148, 15.521], [9.118, 9.871, 12.937], [1.595, 0.283, 17.844], [8.27, 8.936, 16.294], [4.539, 6.632, 19.363], [4.762, 1.266, 19.144], [3.805, 4.324, 18.351], [6.043, 6.37, 17.082], [1.212, 2.74, 22.827], [7.301, 1.32, 12.786], [1.103, 4.646, 17.251], [4.925, 3.141, 15.843], [9.437, 3.034, 17.675], [0.836, 8.41, 12.887], [5.123, 9.802, 18.046], [3.319, 1.168, 10.627], [2.32, 6.645, 18.265], [6.307, 4.914, 20.913], [2.695, 5.268, 20.65], [9.792, 8.405, 15.129], [8.417, 1.257, 18.153], [3.373, 5.037, 14.534], [0.585, 6.571, 17.503], [2.083, 8.91, 15.088], [0.144, 3.3, 16.299], [2.372, 2.013, 17.408], [6.172, 0.08, 21.062], [6.42, 2.056, 15.359], [2.192, 6.323, 13.792], [1.298, 10.442, 22.986], [10.286, 6.557, 19.17], [5.851, 9.585, 12.72]]}, "structure_after_r2SCAN": {"cell_angstrom": [10.5, 10.5, 32.0], "elements": "O O Si O Si O O O O O Si Si O O O O O O O Si O O Si O O O O O Si O O O O Si O Si O Si O O Si O O O Si O O O Si O Si Si Si Si Si O O O O O O O O O Si Si Si Si O Si O Si Hf O O O Hf Hf O O O O O O Hf Hf O O O O O O O O O O O O O O O Hf Hf O O Hf Hf O O Hf Hf O O O Hf O O Hf Hf Hf O Hf O O O O O Hf O O Hf Hf O Hf O O O O Hf Hf O O Hf Hf Te Te Te O O O Te Te O O O Te O O O O O O Te O O O O O Te Te Te O Te O O Te O O O O", "tags": "000100110111100000111011001101010000010101100100101111111100111110000000112212212121222121111221222222112111122221221122112121122211211112121112111111111111111111111111111111111111", "positions_angstrom": [[3.497, 2.172, 6.399], [4.709, 10.22, 8.726], [0.591, 2.062, 8.761], [7.429, 2.559, 9.37], [2.102, 1.363, 6.409], [1.678, 7.81, 5.301], [0.744, 2.142, 10.348], [4.308, 4.524, 12.953], [9.574, 1.588, 8.417], [8.679, 0.548, 10.643], [6.988, 4.007, 9.843], [9.362, 5.236, 11.654], [5.712, 3.997, 10.847], [1.025, 2.388, 5.744], [9.637, 4.157, 6.492], [4.038, 8.484, 5.953], [7.383, 0.137, 8.368], [5.687, 0.768, 6.559], [5.152, 8.248, 10.57], [4.996, 5.191, 11.659], [9.796, 6.494, 10.736], [10.448, 8.305, 9.034], [4.627, 1.019, 9.692], [8.226, 4.531, 10.739], [1.365, 6.654, 7.682], [8.922, 6.267, 8.113], [7.769, 7.884, 9.807], [2.417, 7.911, 9.947], [2.509, 8.99, 6.059], [3.204, 2.87, 20.868], [2.26, 10.498, 5.534], [2.516, 10.328, 12.793], [4.19, 7.248, 8.33], [8.236, 1.189, 9.236], [9.948, 6.637, 5.766], [6.011, 10.142, 7.7], [7.526, 5.428, 6.072], [3.949, 7.355, 9.903], [5.747, 3.474, 6.474], [7.141, 10.211, 18.084], [4.978, 2.168, 7.014], [8.747, 5.65, 13.104], [0.164, 4.273, 11.872], [4.911, 2.234, 8.657], [9.001, 5.64, 6.621], [9.646, 7.885, 21.364], [5.216, 6.1, 6.434], [1.629, 1.094, 7.958], [0.614, 2.725, 11.839], [0.963, 3.523, 8.121], [3.738, 5.858, 19.043], [9.225, 7.25, 9.395], [5.9, 0.634, 12.304], [3.106, 1.195, 12.25], [8.367, 5.341, 14.676], [3.932, 5.939, 10.691], [6.096, 6.3, 12.139], [2.047, 2.43, 12.562], [6.573, 4.87, 8.527], [2.074, 9.091, 7.612], [9.781, 5.237, 15.5], [5.874, 0.84, 10.704], [9.918, 1.916, 12.6], [4.611, 1.441, 12.904], [8.8, 0.801, 12.228], [6.244, 4.941, 6.92], [4.938, 7.596, 6.962], [1.471, 7.997, 8.607], [6.199, 8.6, 7.234], [1.042, 6.544, 6.083], [1.518, 5.007, 5.799], [0.704, 3.779, 6.519], [8.727, 8.422, 19.734], [4.93, 10.828, 22.928], [6.753, 6.866, 24.802], [10.253, 4.343, 24.612], [6.846, 4.402, 22.54], [8.502, 5.75, 25.094], [8.498, 9.63, 26.548], [8.322, 10.584, 22.923], [6.752, 4.341, 24.61], [10.275, 2.141, 21.387], [3.252, 6.865, 24.804], [0.398, 1.352, 16.628], [5.002, 5.751, 25.094], [1.501, 0.503, 25.08], [8.505, 7.191, 26.614], [7.908, 2.448, 19.628], [10.251, 1.622, 24.794], [3.303, 10.73, 20.9], [8.588, 5.396, 23.006], [7.729, 3.804, 14.708], [4.987, 5.647, 22.887], [5.0, 9.63, 26.552], [5.002, 7.19, 26.617], [8.453, 0.556, 15.669], [6.749, 9.594, 24.599], [5.0, 4.377, 26.563], [10.252, 6.868, 24.792], [5.0, 1.935, 26.609], [10.252, 9.596, 24.597], [6.753, 8.34, 26.185], [4.609, 2.72, 17.614], [4.956, 0.671, 16.559], [3.252, 9.591, 24.598], [0.72, 6.77, 21.38], [10.105, 3.922, 22.518], [8.175, 2.945, 22.383], [5.618, 8.391, 16.712], [1.501, 5.751, 25.093], [10.252, 8.338, 26.179], [1.503, 4.377, 26.565], [1.501, 1.934, 26.611], [5.163, 3.138, 22.364], [3.252, 8.34, 26.185], [3.251, 1.617, 24.793], [7.743, 7.253, 18.129], [4.832, 1.551, 21.187], [10.252, 3.084, 26.192], [6.751, 3.083, 26.19], [9.627, 9.164, 17.672], [5.402, 6.812, 21.134], [8.5, 4.376, 26.567], [2.214, 8.099, 21.423], [3.25, 4.341, 24.609], [4.924, 8.327, 22.412], [6.904, 2.486, 17.158], [5.0, 0.501, 25.078], [1.497, 7.189, 26.614], [6.751, 1.618, 24.796], [8.517, 1.226, 21.329], [3.25, 4.313, 22.413], [8.501, 1.934, 26.613], [3.15, 9.439, 22.475], [1.086, 1.308, 19.323], [10.598, 4.932, 20.937], [1.622, 5.727, 22.926], [1.5, 9.629, 26.551], [1.671, 1.616, 21.385], [8.501, 0.504, 25.079], [9.091, 10.317, 19.998], [4.531, 6.339, 15.213], [6.577, 9.589, 22.48], [3.252, 3.083, 26.188], [2.735, 8.175, 13.425], [0.338, 9.78, 14.058], [6.775, 8.037, 11.581], [6.974, 8.274, 20.858], [7.44, 6.461, 15.369], [9.232, 9.893, 12.87], [1.735, 0.701, 17.73], [8.396, 9.251, 16.268], [4.982, 6.924, 19.05], [5.032, 1.467, 19.064], [4.164, 4.538, 18.233], [6.296, 6.653, 17.124], [1.604, 3.139, 22.765], [7.331, 1.3, 12.75], [1.088, 4.779, 17.41], [5.088, 3.354, 15.652], [9.264, 3.404, 17.39], [0.9, 8.354, 12.853], [5.279, 10.004, 17.993], [3.325, 1.174, 10.617], [2.58, 6.737, 18.256], [6.689, 5.414, 20.852], [3.515, 5.656, 20.64], [9.858, 8.559, 15.094], [8.518, 1.618, 18.13], [3.448, 5.024, 14.605], [0.848, 6.736, 17.521], [2.142, 8.859, 15.051], [0.163, 3.601, 16.202], [2.731, 2.257, 17.279], [6.566, 0.509, 21.03], [6.638, 2.313, 15.259], [2.216, 6.269, 13.802], [1.668, 10.801, 22.902], [10.572, 7.04, 19.16], [5.883, 9.568, 12.672]]}, "run_times": ["melt and quench of 2 cells with the learned potential PET-MAD, 64 runs (180 atoms): 2,871 to 10,060 s each on 4 vCPUs (AMD EPYC, Intel Xeon).", "r²SCAN relaxation, 128 runs (180 atoms): 181 to 1,734 s each on 16 vCPUs (AMD EPYC, Intel Xeon).", "HSE06 single point, 4 runs (180 atoms): 1,315 to 2,470 s each on 16 vCPUs (Intel Xeon)."]}